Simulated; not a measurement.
{"formula": "Ac2BrF5", "space_group": "Immm", "property": "relaxed structure and formation energy", "method": {"name": "r²SCAN", "program": "dft", "known_error": "On oxides and halides in our tests, it missed measured formation enthalpies by 0.07 eV per atom and volumes by 1% on average."}, "notes": ["A learned potential took the relaxation's first steps, and DFT finished it. No distortion of lower symmetry was looked for, except any that an order of spins or orbitals brings, so the crystal may be unstable against one.", "The values with spin–orbit coupling rest on a further run, with no atom moved. All the others leave it out.", "The hull is built from a list of measured and predicted phases of these elements, in the same method. Most of those were relaxed by a learned potential and then loosely by DFT, which in a few left the potential's cell as it was.", "A label such as F1 counts that element's sites, in the structure's order.", "The formation energy is relative to fcc Ac, solid Br₂ and F₂ molecules.", "Our list of phases has no other structure of this formula, so none was compared.", "Actinium has no stable isotope, so this crystal is radioactive.", "The gap of a halide in r²SCAN is typically 25 to 35% too narrow, by our tests."], "values": {"formation_energy_eV_per_atom": -4.181, "energy_above_hull_meV_per_atom": 41, "cohesive_energy_eV_per_atom": 5.78, "band_gap_eV": 6.04, "gap_is_direct": false, "least_direct_gap_eV": 6.07, "density_g_per_cm3": 6.52, "volume_Å3_per_atom": 20.03, "magnetic_order": "none", "formation_energy_with_spin_orbit_eV_per_atom": -4.176, "band_gap_with_spin_orbit_eV": 5.98, "least_direct_gap_with_spin_orbit_eV": 5.98, "dimensions_of_bonding": 3, "is_polar": false, "nearest_neighbours_Å": {"Ac–F": 2.35, "Br–F": 3.42}, "neighbours": {"Ac": "7 F (1 at 2.35, 2 at 2.53 and 4 at 2.55 Å) and 2 Br at 3.42 Å", "Br": "4 F at 3.42 Å and 4 Ac at 3.42 Å", "F1": "2 Ac at 2.35 Å (180° apart)", "F2": "3 Ac (1 at 2.53 and 2 at 2.55 Å)"}, "lowest_mixture_of_other_formulas": [{"formula": "AcF3", "space_group": "P6_3cm", "share_of_atoms": 0.5, "formation_energy_eV_per_atom": -4.577, "structure_is_by_analogy": true}, {"formula": "AcBrF2", "space_group": "R-3m", "share_of_atoms": 0.5, "formation_energy_eV_per_atom": -3.868, "structure_is_from": "our own calculations"}], "energy_above_that_mixture_meV_per_atom": 41}, "structure": {"cell": {"a": 4.242, "b": 7.495, "c": 10.082}, "sites": [["Ac", "4i", 0, 0, 0.2664], ["Br", "2b", 0, 0.5, 0.5], ["F", "2c", 0.5, 0.5, 0], ["F", "8l", 0, 0.3202, 0.1883]], "relaxed_in": "r²SCAN", "before_relaxation": {"source": "a calculated one from the Alexandria database", "space_group": "Immm", "cell": {"a": 4.263, "b": 7.545, "c": 10.134}, "sites": [["Ac", "4i", 0, 0, 0.2666], ["Br", "2b", 0, 0.5, 0.5], ["F", "2c", 0.5, 0.5, 0], ["F", "8l", 0, 0.3202, 0.1892]]}}, "notes_on_the_results": {"notes": ["Through its 2 Br and 7 F, Ac shares faces with 2 Ac, edges with 5 Ac, and corners with 3 Ac.", "No moments survive from a start with parallel spins.", "The band gap is indirect, from a point near k = (0.35, 0, 0) to Γ. The least direct gap lies at Γ. Here k is in the reciprocal axes of the conventional cell."]}, "run_times": {"relaxation_and_ground_state": ["The learned potential PET-MAD, first guess at the structure, which DFT may not use (8 atoms): 7 s on 4 vCPUs (AMD EPYC).", "r²SCAN single point, 3 runs (8 atoms): from 9 s (45 k-points) to 29 s (72 k-points, spin-polarised) on 4 vCPUs (Intel Xeon), summing to 64 s.", "r²SCAN relaxation (8 atoms, 72 k-points, 5 steps): 45 s on 4 vCPUs (Intel Xeon).", "r²SCAN single point with band energies, 2 runs (8 atoms, 72 k-points): 13 s (bands at 19 k-points) and 22 s (bands at 80 k-points) on 4 vCPUs (Intel Xeon).", "r²SCAN+SOC single point with band energies (8 atoms, 45 k-points, bands at 10 k-points): 65 s on 4 vCPUs (Intel Xeon).", "Together these used 14 vCPU-minutes."]}}